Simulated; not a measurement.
{"material": "amorphous Si₇₃Ba₁₇Al₁₀ oxynitride with 63% N", "family": "silicate glasses and oxynitrides", "design": {"base": "Si", "second": "Al", "second_percent": 10, "third": "Ba", "third_percent": 17, "fourth": null, "fourth_percent": 0, "nitrogen": 63}, "nominal_atomic_percent": {"Al": 4.25, "Ba": 7.22, "N": 36.23, "O": 21.28, "Si": 31.02}, "method": "One cell of this glass, which learned potentials quenched from the melt and DFT then relaxed. One cell's values scatter about the glass's. Springs kept the hot anions from pairing. So fast a quench leaves more disorder than a real glass has, and the composition may really crystallise or unmix. VASP then calculated the cells in r²SCAN+rVV10 at one k-point, without spin. A cell counts as relaxed if no force is over 0.15 eV/Å. A learned potential proposes how the ions follow a strain or a field, and directions in which it slides are pinned. That can leave one cell's modulus a fifth too high. The moduli are Voigt's averages, an upper bound. Neighbours are counted within 1.32 times the cation's usual distance to its three nearest anions, and their means are over the cations. The mean bond length averages each kind of bond's median. The formation energy is from the elements' crystals and molecules, whose runs had their own cutoff and k-meshes, with no correction. The electrons' responses are plain r²SCAN's. The spectrum is of independent electrons on a finer mesh, with the empty bands raised by HSE06's shift. Tauc's line is fitted where α is 30,000 to 200,000 per cm, and no gap is given where it ends well below the cells' lowest transitions. The index is at 633 nm, from ε∞ in a finite field, with that spectrum's dispersion.", "check_against_measurements": {"summary": "Against measurements on dense films and bulk glasses of oxides and oxynitrides, this method's mean error, and its root-mean-square error in a change, were: density 1% low and 5% (45 cases); Young's modulus 18% low and 21% (29 cases); index 1% high and 3% (34 cases); dielectric constant κ 3% low and 37% (76 cases); Tauc gap 13% low and 23% (31 cases, and 1 with no value). Over amorphous materials of all sorts, they were 1% high and 2% for 50 bond lengths, and 1% high and 13% for 53 coordination numbers. No formation energy or thermal conductivity was compared.", "properties": {"density": {"bar": "met", "least_change_taken_as_resolved": "12%"}, "Young's modulus": {"bar": "missed, with an error in a change of 21% (23% among films), against a bar of 11% and 64% for predicting no change", "least_change_taken_as_resolved": "26%"}, "refractive index": {"bar": "missed, with an error in a change of 4.1% among films, against a bar of 3.5% and 19% for predicting no change", "least_change_taken_as_resolved": "7%"}, "dielectric constant κ": {"bar": "missed, with an error in a change of 37% (45% among films), against a bar of 15% and 90% for predicting no change", "least_change_taken_as_resolved": "57%"}, "Tauc gap": {"bar": "missed, with an error in a change of 23%, against a bar of 9% and 39% for predicting no change", "least_change_taken_as_resolved": "26%"}, "mean bond length": {"bar": "missed, with an error in a change of 2.7% among films, against a bar of 2% and 22% for predicting no change", "least_change_taken_as_resolved": "4%"}, "mean coordination number": {"bar": "missed, with an error in a change of 13% (15% among films), against a bar of 10% and 69% for predicting no change", "least_change_taken_as_resolved": "17%"}}}, "atoms_in_the_cell": {"Al": 4, "Ba": 7, "N": 36, "O": 21, "Si": 31}, "density_g_per_cm3": 3.409, "youngs_modulus_gpa": 128.219, "mean_coordination": 4.548, "mean_bond_length_angstrom": 2.065, "formation_energy_ev_per_atom": -1.841, "static_dielectric_constant": 9.75, "refractive_index": 1.851, "tauc_gap_ev": 4.742, "bulk_modulus_gpa": 91.356, "shear_modulus_gpa": 50.636, "electronic_dielectric_constant": 3.337, "hse06_gap_between_levels_at_gamma_ev": 4.476, "failures": [], "structure_from_the_learned_potential": {"cubic_cell_side_angstrom": 11.065, "positions_angstrom": {"Al": [[1.631, 7.491, 8.983], [4.242, 6.388, 8.17], [7.787, 0.434, 1.16], [3.554, 0.925, 8.156]], "Ba": [[8.472, 6.555, 3.284], [9.097, 8.604, 10.917], [1.304, 7.173, 2.093], [4.763, 4.478, 0.144], [7.001, 4.069, 6.372], [4.783, 1.808, 3.796], [7.374, 0.981, 8.964]], "N": [[4.371, 6.18, 2.168], [0.513, 1.564, 5.517], [2.454, 8.96, 9.956], [4.616, 8.821, 0.816], [3.777, 0.46, 1.293], [1.12, 10.366, 6.863], [2.833, 2.372, 7.135], [0.224, 2.76, 7.964], [2.217, 0.806, 9.362], [4.329, 6.797, 9.918], [10.985, 7.998, 8.302], [10.997, 2.58, 2.933], [8.154, 9.315, 4.627], [10.521, 10.893, 4.191], [9.707, 10.307, 6.877], [2.559, 6.811, 7.548], [10.331, 4.609, 9.898], [5.514, 10.411, 3.043], [5.937, 6.14, 4.625], [10.036, 5.176, 7.152], [6.966, 9.562, 7.373], [0.009, 10.37, 9.531], [2.187, 3.694, 9.602], [1.359, 4.19, 5.718], [8.95, 4.037, 1.8], [8.264, 10.188, 2.335], [1.017, 10.979, 0.647], [5.806, 6.986, 7.274], [8.204, 3.102, 4.075], [5.289, 8.972, 5.338], [9.009, 0.427, 10.949], [6.036, 4.138, 2.572], [8.588, 7.675, 6.916], [0.543, 4.576, 0.936], [0.2, 6.869, 5.798], [4.007, 10.37, 7.382]], "O": [[5.968, 0.647, 6.053], [8.505, 3.196, 8.271], [9.626, 6.403, 0.902], [4.602, 2.218, 8.913], [2.511, 6.327, 4.729], [2.167, 2.479, 1.292], [0.069, 2.02, 10.455], [1.807, 0.793, 3.12], [4.066, 4.303, 4.426], [10.257, 4.839, 4.262], [1.938, 4.411, 3.071], [1.411, 6.341, 10.284], [7.376, 7.65, 9.489], [2.454, 8.595, 5.602], [6.32, 10.847, 0.366], [6.416, 8.087, 2.672], [7.094, 1.905, 1.78], [3.695, 8.486, 3.188], [10.28, 8.452, 2.914], [4.444, 4.63, 8.033], [3.333, 10.708, 4.852]], "Si": [[3.507, 3.376, 8.376], [1.218, 2.211, 9.318], [1.65, 10.465, 10.153], [2.209, 0.824, 1.509], [10.621, 0.493, 10.779], [9.961, 3.875, 8.373], [5.014, 10.487, 1.259], [2.708, 10.034, 6.294], [8.382, 9.32, 6.341], [10.155, 6.976, 7.183], [0.983, 4.788, 10.315], [1.248, 2.684, 6.578], [9.496, 9.742, 3.458], [4.832, 7.764, 2.161], [3.894, 8.235, 10.487], [10.994, 5.163, 5.702], [7.469, 3.289, 2.519], [1.91, 7.144, 6.046], [9.648, 3.544, 3.366], [0.421, 1.222, 3.835], [5.568, 10.259, 6.584], [9.903, 4.853, 0.575], [5.134, 5.267, 3.396], [10.928, 11.063, 5.877], [2.499, 4.72, 4.553], [7.008, 9.559, 3.292], [4.329, 9.66, 4.083], [1.121, 3.453, 2.026], [5.61, 7.339, 5.657], [7.126, 7.871, 7.967], [10.97, 9.7, 7.984]]}}, "structure_relaxed_by_dft": {"cubic_cell_side_angstrom": 11.063, "positions_angstrom": {"Al": [[1.635, 7.492, 8.978], [4.241, 6.394, 8.178], [7.78, 0.428, 1.151], [3.561, 0.937, 8.157]], "Ba": [[8.456, 6.539, 3.294], [9.121, 8.606, 10.928], [1.304, 7.169, 2.138], [4.742, 4.462, 0.153], [6.885, 4.011, 6.386], [4.774, 1.801, 3.768], [7.354, 0.971, 8.952]], "N": [[4.369, 6.17, 2.17], [0.529, 1.559, 5.513], [2.457, 8.966, 9.941], [4.615, 8.811, 0.816], [3.781, 0.458, 1.275], [1.127, 10.371, 6.863], [2.836, 2.388, 7.14], [0.214, 2.766, 7.96], [2.216, 0.812, 9.356], [4.321, 6.79, 9.928], [10.99, 7.997, 8.293], [11.003, 2.581, 2.924], [8.15, 9.335, 4.625], [10.521, 10.898, 4.183], [9.714, 10.303, 6.866], [2.561, 6.809, 7.543], [10.322, 4.6, 9.9], [5.514, 10.41, 3.036], [5.927, 6.144, 4.633], [10.045, 5.18, 7.15], [6.969, 9.564, 7.377], [0.003, 10.373, 9.525], [2.179, 3.701, 9.594], [1.36, 4.19, 5.716], [8.944, 4.03, 1.8], [8.268, 10.181, 2.323], [1.013, 10.976, 0.645], [5.8, 6.994, 7.286], [8.202, 3.087, 4.075], [5.304, 8.984, 5.34], [9.0, 0.429, 10.936], [6.026, 4.119, 2.595], [8.589, 7.677, 6.908], [0.546, 4.576, 0.937], [0.207, 6.877, 5.787], [4.017, 10.38, 7.388]], "O": [[5.983, 0.667, 6.064], [8.478, 3.203, 8.262], [9.63, 6.404, 0.922], [4.61, 2.229, 8.919], [2.517, 6.327, 4.723], [2.181, 2.48, 1.292], [0.066, 2.021, 10.461], [1.821, 0.794, 3.12], [4.074, 4.294, 4.444], [10.268, 4.841, 4.246], [1.96, 4.412, 3.065], [1.407, 6.349, 10.284], [7.4, 7.649, 9.492], [2.463, 8.601, 5.601], [6.318, 10.829, 0.356], [6.419, 8.084, 2.669], [7.08, 1.896, 1.77], [3.701, 8.48, 3.194], [10.273, 8.442, 2.93], [4.447, 4.637, 8.037], [3.343, 10.712, 4.856]], "Si": [[3.502, 3.387, 8.38], [1.209, 2.212, 9.315], [1.651, 10.468, 10.145], [2.213, 0.819, 1.506], [10.615, 0.492, 10.775], [9.945, 3.881, 8.367], [5.014, 10.476, 1.257], [2.717, 10.038, 6.3], [8.377, 9.325, 6.336], [10.156, 6.981, 7.173], [0.98, 4.795, 10.313], [1.247, 2.687, 6.579], [9.491, 9.744, 3.456], [4.831, 7.755, 2.161], [3.886, 8.233, 10.488], [10.998, 5.168, 5.696], [7.463, 3.278, 2.52], [1.915, 7.148, 6.041], [9.646, 3.534, 3.367], [0.428, 1.224, 3.829], [5.575, 10.266, 6.585], [9.903, 4.853, 0.577], [5.132, 5.264, 3.405], [10.935, 11.059, 5.869], [2.505, 4.718, 4.557], [7.008, 9.561, 3.286], [4.337, 9.658, 4.086], [1.13, 3.456, 2.024], [5.606, 7.347, 5.666], [7.132, 7.869, 7.967], [10.973, 9.698, 7.978]]}}, "run_times": ["melt and quench on the learned potential PET-MAD-S 1.6 (with VASP's single points, to correct its pressure), 6 runs (99 to 103 atoms): 6,977 to 12,894 s each on 4 vCPUs (AMD EPYC).", "r²SCAN+rVV10 relaxation in VASP, 6 runs (99 to 103 atoms): 420 to 992 s each on 16 vCPUs (AMD EPYC, Intel Xeon).", "r²SCAN response to a field in VASP, 4 runs (99 to 103 atoms): 1,147 to 1,786 s each on 16 vCPUs (AMD EPYC).", "r²SCAN+rVV10 force constants in VASP, 4 runs (99 to 103 atoms): 534 to 772 s each on 16 vCPUs (AMD EPYC).", "r²SCAN+rVV10 elastic constants in VASP, 6 runs (99 to 103 atoms): 680 to 1,007 s each on 16 vCPUs (AMD EPYC, Intel Xeon).", "HSE06 levels in VASP, 4 runs (99 to 103 atoms): 141 to 213 s each on 16 vCPUs (AMD EPYC, Intel Xeon).", "r²SCAN optical spectrum in VASP, 4 runs (99 to 103 atoms): 518 to 765 s each on 16 vCPUs (AMD EPYC, Intel Xeon)."]}